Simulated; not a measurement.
{"formula": "InGaMo2O8", "space_group": "P-3m1", "property": "band gap", "method": {"name": "HSE06, without phonons or spin–orbit coupling, but for the values that name the coupling", "program": "dft"}, "values": {"band_gap_eV": 4.1, "gap_type": "indirect, but nearly direct", "valence_top_at": "H", "conduction_bottom_at": "L", "least_direct_gap_eV": 4.12, "least_direct_gap_at": "L", "band_gap_with_spin_orbit_eV": 4.1}, "structure": {"cell": {"a": 5.658, "c": 7.205}, "sites": [["In", "1a", 0, 0, 0], ["Ga", "1b", 0, 0, 0.5], ["Mo", "2d", "1/3", "2/3", 0.2634], ["O", "2d", "1/3", "2/3", 0.0245], ["O", "6i", 0.1603, 0.8397, 0.3389]], "relaxed_in": "r²SCAN+U (U = 2.7 eV on Mo)", "starting_structure": "a calculated one from the Open Quantum Materials Database"}, "ground_state": {"method": "r²SCAN+U", "program": "dft", "energy_above_hull_meV_per_atom": 178, "band_gap_eV": 3.42, "magnetic_order": "none"}, "notes_on_the_results": {"notes": ["Spin–orbit coupling doesn't change the gap in r²SCAN on this structure, and so is taken not to change HSE06's."], "on_the_method": {"known_error": "In our tests on 35 oxides of early transition metals to which it gave over 4 eV, HSE06's gap was always wider than the measured one, mostly an edge of absorption, by 1.0 eV on average."}}, "run_times": {"this_property": ["HSE06 single point with band energies (12 atoms, 36 k-points, bands at 3 k-points): 16 s on 16 vCPUs (AMD EPYC).", "r²SCAN single point, 2 runs (12 atoms): 7 s (4×4×4 k-mesh) and 11 s (240 k-points) on 4 vCPUs (AMD EPYC).", "r²SCAN single point with band energies, 2 runs (12 atoms, 4×4×4 k-mesh): 8 s (bands at 16 k-points) and 10 s (bands at 40 k-points) on 4 vCPUs (AMD EPYC).", "r²SCAN+SOC single point with band energies (12 atoms, 4×4×4 k-mesh, with a search for the band edges over many further k-points): 8 s on 16 vCPUs (AMD EPYC).", "Together these used 8.8 vCPU-minutes.", "Of these, the runs added for a hybrid functional (methods run: HSE06) used 4.3 vCPU-minutes.", "Of these, the runs added for a study of the band edges with spin–orbit coupling (methods run: r²SCAN, r²SCAN+SOC) used 4.5 vCPU-minutes.", "A calculation may also rest on runs that weren't added for it."]}}